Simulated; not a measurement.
{"formula": "Ba3CaAu4", "space_group": "P4/mmm", "property": "orbital make-up of the electronic states", "method": {"name": "r²SCAN, with Löwdin's projections of the states", "program": "our DFT code", "known_error": "In our tests on 61 crystals, our DFT code and VASP agreed within 0.05 eV on a centre and 1 point on a share nine times in ten, but another choice of orbitals often changes a share by 10 to 60% of itself, and typically moves a centre by 0.1 eV, or by 0.3 for an early metal's d and 0.7 for a metal's p."}, "notes": ["Our DFT code projects the states on free atoms' orbitals, made orthogonal by Löwdin's method, and our own script averages over energy, so counts and shares are approximate.", "A shell's centre is the mean energy of the middle 80% of its filled states, over all its element's atoms, and its marks are the means around their 10% and 90% points. Its count includes its share of the bonds, so a formally empty shell has one too.", "Energies are from the Fermi level, and states are counted down to −12 eV, or −17 for Ba 5p. A shell may have gaps between its marks, so its centre is a mean and needn't be a level. Weight in a distant band can pull a mark far out, and the centre too.", "Densities of states are of both spins, and are converged to about 5%, except beside narrow peaks and in dips. Those at the Fermi level are averaged over about 0.1 eV, so beside a steep edge they take in its tail.", "The rest of the states lies in shells that aren't named, such as most elements' outer s, or in no orbital, as between the atoms. Most metals' empty p shells aren't projected on, so their neighbours' counts and shares take in part of that weight.", "The empty d shells of Ba and Ca are projected on for the shares, and not for the counts.", "The d shells of Ba and Ca are wide enough to take in part of the neighbours' states, so their weight at the Fermi level can be too high.", "These states are calculated without spin–orbit coupling, which would split Au 5d and Ba 5p."], "values": {"filled_shells": {"Ba 5p": {"electrons_per_atom": 6.0, "centre_eV": -14.34, "lower_mark_eV": -14.7, "upper_mark_eV": -14.0}, "Au 5d": {"electrons_per_atom": 9.8, "centre_eV": -4.62, "lower_mark_eV": -5.1, "upper_mark_eV": -4.1}}, "states_at_the_fermi_level_per_eV_per_atom": 0.73, "mean_states_per_eV_per_atom_in_ranges_from_the_fermi_level": {"−1.5 to 0 eV": 0.33, "−0.3 to 0 eV": 0.63, "0 to 0.3 eV": 0.81, "0 to 1.5 eV": 0.82}, "shares_at_the_fermi_level_percent": {"Ba 5d": 53, "Ca 3d": 9, "Au 5d": 4, "the rest": 34}, "states_at_the_fermi_level_per_eV_per_atom_of_its_element": {"Ba 5d": 1.04, "Ca 3d": 0.52, "Au 5d": 0.053}}, "structure": {"cell": {"a": 3.899, "c": 15.55}, "sites": [["Ba", "1a", 0, 0, 0], ["Ba", "2g", 0, 0, 0.2614], ["Ca", "1b", 0, 0, 0.5], ["Au", "2h", 0.5, 0.5, 0.1304], ["Au", "2h", 0.5, 0.5, 0.4024]], "relaxed_in": "r²SCAN", "starting_structure": "a calculated one from the Alexandria database"}, "ground_state": {"method": "r²SCAN", "program": "our DFT code", "energy_above_hull_meV_per_atom": 41, "magnetic_order": "none"}, "notes_on_the_results": {"notes": ["Within 1.5 eV of the Fermi level the density of states, per eV and atom and averaged over about 0.1 eV, is highest (1.42) at the upper end of that range. Within 1.5 eV of the Fermi level it is lowest (0.057) at the lower end of that range."]}, "run_times": {"this_property": ["Our DFT code, r²SCAN single point with density of states, 2 runs (8 atoms, 243 k-points, 1,445-point k-mesh for the density of states): 15 to 18 s each on 16 vCPUs (AMD EPYC).", "Of these, the runs added for the analysis of the shells (methods run: r²SCAN) used 4.0 vCPU-minutes.", "Of these, the runs added for the analysis of the Fermi level (methods run: r²SCAN) used 4.8 vCPU-minutes.", "A calculation may also rest on runs that weren't added for it."]}}